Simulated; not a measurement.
{"formula": "In2Se2S", "space_group": "I4_1md", "property": "thermal expansion", "method": {"name": "the quasi-harmonic approximation to first order (Grüneisen's relation), by finite displacements in r²SCAN+rVV10", "program": "The DFT code for the forces and stresses, with our own scripts for the phonons and their sums", "known_error": "In our test of r²SCAN on 31 insulators without moments, mostly simple and all bonded in three dimensions, which left out unsettled results, the mean coefficient near 300 K was typically 9% from the measured one, and nine in ten were within 20%."}, "notes": ["Wavevectors q are in the reciprocal axes of the conventional cell.", "The remaining notes are on the crystal's structure and ground state.", "The gap in r²SCAN+rVV10 is typically 20 to 30% too narrow, by our tests."], "caution": "Some of these results are doubtful; see the notes after them.", "structure": {"cell": {"a": 7.421, "c": 11.952}, "sites": [["In", "8b", 0, 0.2388, 0], ["Se", "8b", 0, 0.24, 0.2171], ["S", "4a", 0, 0, 0.6297]], "relaxed_in": "r²SCAN+rVV10", "starting_structure": "a calculated one from the Alexandria database"}, "values": {"mean_linear_expansion_at_300_K_1e-6_per_K": null}, "ground_state": {"method": "r²SCAN+rVV10", "program": "dft", "energy_above_hull_meV_per_atom": 86, "magnetic_order": "none"}, "notes_on_the_results": {"notes": ["The expansion isn't settled, since its modes vary too much over the zone: a set of wavevectors and a finer one give mean linear coefficients of 5.1 and 2.4 × 10⁻⁶/K, and differ by up to 5.5 along an axis. The numbers that follow may be far off, and aren't counted as results. The phonons are frozen waves at 3 special wavevectors, in supercells of up to 40 atoms, with the crystal pulled and pushed by up to 0.8%. As a check, another set that samples the zone more coarsely (3 special wavevectors, in supercells of up to 40 atoms) gives a mean coefficient of 5.1 × 10⁻⁶/K and a mean Grüneisen parameter of 0.25, both at 300 K. Along an axis the two sets' coefficients differ by up to 5.5 × 10⁻⁶/K. Both sets were chosen by the learned potentials PET-OMAD and PET-MAD, which give 2.0 and 1.7 × 10⁻⁶/K for the mean coefficient at 300 K, on structures that the potentials relaxed and DFT didn't.", "At 300 K the mean linear coefficient is 2.4 × 10⁻⁶/K: −2.7 across c and 12.8 along c. The mean coefficient is 1.9 at 200 K, 2.7 at 400 K, 2.8 at 500 K, 2.9 at 700 K, 2.9 at 1000 K and 2.9 at 1300 K, and averages 2.8 from 300 to 1000 K. The modes and the stiffness are kept as at 0 K, so above 300 K a real crystal's coefficient usually rises further than these do. At 100 K these wavevectors give −0.2, which may be far off, since they stand poorly for the lowest modes.", "At 300 K the coefficient is the mean Grüneisen parameter, 0.12, times the heat capacity, 1.19 J/(K cm³), over three times the bulk modulus, 19.5 GPa by Reuss's bound, all at the volume that zero-point motion gives at 0 K. The first two multiply to the thermal pressure coefficient, by which the pressure rises at fixed volume: 0.14 MPa/K. The full quasi-harmonic approximation, which lets the crystal soften as it swells and here, as a simplification, takes each frequency as a straight line in the strain, gives 2.2 × 10⁻⁶/K, and in insulators tends to overshoot.", "The lowest third of the modes, at 49 cm⁻¹ on average and with 51% of their kinetic energy on In, have a Grüneisen parameter of −0.55, and add −3.9 × 10⁻⁶/K to the mean coefficient. For the middle third (144 cm⁻¹, 51% on Se) those are 0.47 and 3.2, and for the highest (254 cm⁻¹, 40% on Se) 0.51 and 3.2. In the coarser set of wavevectors the parameters differ from these by up to 0.37, and the frequencies by up to 1%.", "Modes with a negative Grüneisen parameter, which stiffen as the crystal swells, take 5.4 × 10⁻⁶/K from the mean coefficient, which is 69% of what the rest adds. In the coarser set that share is 32%. They lie at 19 cm⁻¹ on average, with 52% of their kinetic energy on In.", "If the cell were held, the thermal pressure would grow by −0.06 across c and 0.38 along c, in MPa/K. The compliances that turn that into strain, at the volume of 0 K, are S₁₁ + S₁₂ = 17.9, S₁₃ = −4.18 and S₃₃ = 32.1 per TPa.", "Zero-point motion changes the static crystal's volume by +0.29%, and warming to 300 K by a further +0.03%, which makes 33.01 Å³ per atom. That takes the bulk modulus from the static crystal's 19.7 GPa to 19.6. The heat capacity at 300 K is 23.6 J/(K·mol of atoms) at constant volume, and 23.6 at constant pressure.", "The calculated modes' frequencies follow, in cm⁻¹ at the volume of 0 K, with each one's Grüneisen parameter under an even pressure in brackets. At q = (1/4, 0, 1/4), which stands for 25.0% of the zone: 8 (−12), 21 (0.12), 32 (−2.07), 37 (1.13), 39 (−1.05), 46 (−0.15), 58 (0.19), 63 (−0.30), 64 (0.39), 73 (0.18), 79 (0.25), 81 (0.33), 106 (0.16), 133 (0.13), 154 (0.70), 162 (0.87), 165 (0.55), 175 (0.47), 192 (0.61), 196 (0.75), 197 (0.73), 200 (0.67), 201 (0.68), 205 (0.69), 213 (0.53), 218 (0.63), 304 (0.47), 307 (0.46), 342 (0.08), 356 (0.07). At q = (1/4, 0, 3/4), which stands for 25.0% of the zone: 17 (−3.45), 32 (−0.64), 35 (−0.25), 43 (0.58), 48 (−0.81), 51 (0.46), 58 (−0.48), 65 (0.19), 67 (0.49), 71 (0.55), 78 (0.19), 80 (0.27), 117 (0.18), 128 (0.16), 156 (0.76), 159 (0.86), 167 (0.60), 171 (0.56), 191 (0.67), 194 (0.74), 196 (0.69), 197 (0.69), 198 (0.68), 200 (0.69), 220 (0.49), 222 (0.54), 305 (0.46), 307 (0.46), 342 (0.08), 350 (0.07). At q = (1/2, 1/4, 1/4), which stands for 50.0% of the zone: 19 (−3.96), 32 (−0.27), 38 (−0.19), 40 (−0.23), 52 (0.42), 56 (0.28), 62 (0.34), 65 (0.09), 70 (0.26), 74 (0.57), 80 (0.16), 89 (0.16), 99 (0.12), 116 (0.02), 157 (0.79), 161 (0.86), 170 (0.52), 176 (0.50), 190 (0.66), 193 (0.73), 197 (0.72), 198 (0.72), 203 (0.59), 204 (0.65), 214 (0.60), 217 (0.62), 304 (0.46), 305 (0.46), 347 (0.06), 355 (0.06).", "In DFT the crystal has no imaginary mode at the wavevectors that were calculated for these numbers, near the volume that zero-point motion gives it. It is stable throughout the zone in the learned potentials PET-OMAD, PET-MAD and PET-OMat, on structures that the potentials relaxed and DFT didn't. Left out are defects, melting and other changes of phase, and any anharmonicity beyond the modes' shift with strain.", "In its harmonic spectrum, by frozen waves, a mode at Γ or on the zone's boundary is too soft, beside the calculation's noise, to be sure of its frequency or that it's real."]}, "run_times": {"this_property": ["The learned potential PET-OMAD, relaxation, and quasi-harmonic phonons in supercells (10-atom unit cell): 60 s on 4 vCPUs (Intel Xeon).", "The learned potential PET-MAD, relaxation, and quasi-harmonic phonons in supercells (10-atom unit cell): 63 s on 4 vCPUs (Intel Xeon).", "The learned potential PET-OMat, relaxation, and quasi-harmonic phonons in supercells (10-atom unit cell): 58 s on 4 vCPUs (Intel Xeon).", "r²SCAN+rVV10 single point, 18 runs (10 atoms, 75 k-points): 11 to 18 s each on 4 vCPUs, summing to 4.4 min.", "r²SCAN+rVV10 single point, 388 runs (40 atoms): from 24 s (18 k-points) to 76 s (3×3×3 k-mesh) on 16 vCPUs, summing to 4.6 h.", "Together these used 74 vCPU-hours."]}}